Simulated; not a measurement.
{"formula": "TiOCl", "space_group": "Pmmn", "property": "relaxed structure and ground state", "method": {"name": "BLYP", "program": "dft", "in_general": "The crystal is relaxed with density functional theory in a plane-wave PAW code, using BLYP, a GGA functional, with spin. DFT starts from a learned potential's guess (PET-MAD or PET-OMat) where that lies near the starting structure, and from the starting structure too where the guess goes far. A few collinear magnetic orders are tried wherever a moment survives, and the relaxation keeps the starting symmetry unless such an order lowers it. All this is at 0 K, for perfectly ordered crystals, without zero-point energy, spin–orbit coupling, a Hubbard U or long-range dispersion forces.", "caveats": ["The ground state's runs didn't search the filling of the open d or f shell, so a state of lower energy, perhaps with a gap, may have been missed."]}, "caution": "Some of these results are doubtful; see the notes after them.", "values": {"volume_Å3_per_atom": 30.33, "density_g_per_cm3": 1.81, "formation_energy_eV_per_atom": -2.423, "band_gap_eV": 0.0, "magnetic_order": "antiferromagnetic", "net_spin_moment_μB_per_formula_unit": 0.0, "largest_atomic_spin_moment_μB": 0.61}, "structure": {"origin_choice": 2, "cell": {"a": 3.42, "b": 3.857, "c": 13.795}, "sites": [["Ti", "2a", 0.25, 0.25, 0.0678], ["O", "2b", 0.25, 0.75, 0.0338], ["Cl", "2b", 0.25, 0.75, 0.8056]], "relaxed_in": "BLYP", "starting_structure": "a measured one from the Crystallography Open Database", "before_relaxation": {"space_group": "Pmmn", "origin_choice": 2, "cell": {"a": 3.361, "b": 3.786, "c": 8.045}, "sites": [["Ti", "2a", 0.25, 0.25, 0.1193], ["O", "2b", 0.25, 0.75, 0.0554], ["Cl", "2b", 0.25, 0.75, 0.668]]}}, "measured": ["The calculation began from the structure of COD 1534961 (Zhurnal Neorganicheskoi Khimii 35, 1945, 1990)."], "notes_on_the_results": {"notes": ["Relaxed TiOCl: space group Pmmn, 6 atoms in the primitive cell, 30.33 Å³ per atom, 1.81 g/cm³", "Neighbours: Ti has 4 O (2 at 1.98 and 2 at 2.21 Å) and 2 Cl at 2.44 Å [TiO₄Cl₂ octahedron, uneven bonds, angles 81 to 101°]. O has 4 Ti (2 at 1.98 and 2 at 2.21 Å). Cl has 2 Ti at 2.44 Å (89° apart). The shortest Ti–Ti distance is 3.18 Å.", "The strongest bonds, judged by their lengths, form layers.", "DFT ends in this structure from the starting structure. From a learned potential's guess it ends in another form, which isn't clearly lower.", "Formation energy: −2.423 eV per atom, from hcp Ti (space group P6_3/mmc), O₂ molecules and Cl₂ molecules.", "Magnetism: undecided, since the lowest states are too close to rank with confidence. One has a net moment of 1.0 μB per formula unit, and the results here are for another, which is antiferromagnetic, with no net moment. Spins are opposed in half of the Ti–Ti pairs at 3.18 Å and in all at 3.42 Å. The spins form (100) layers 1.7 Å apart, two up and two down. The pairs that O bridges at over 140° are Ti–O–Ti at 3.86 Å (153°), all parallel. The moments within atomic spheres, whose radii are about 0.4 of each atom's shortest bond and so grow with it, are Ti ±0.61 μB.", "This is the lowest state found from 15 collinear starts. On the structure relaxed from parallel spins, rougher runs with fewer k-points give the states these energies in meV per Ti, by the share of Ti–Ti pairs that are opposed: parallel, 0; none at 3.14 Å, none at 3.36 Å, none at 3.94 Å and all at 11.95 Å, 0.0; all at 3.14 Å, none at 3.36 Å, none at 3.94 Å and none at 11.95 Å, +13.5; all at 3.14 Å, none at 3.36 Å, none at 3.94 Å and all at 11.95 Å, +13.5; this order (half at 3.14 Å, all at 3.36 Å, none at 3.94 Å and half at 11.95 Å), +25; half at 3.14 Å, none at 3.36 Å, all at 3.94 Å and half at 11.95 Å, +32. With each relaxed and with the full k-points, this state lies 1.7 meV per Ti below parallel spins. The list leaves out further states, from +21 up.", "This order shifts atoms by up to 0.05 Å, which is averaged out in the structure above.", "Band gap (BLYP): none, so it is a metal. The density of states at the Fermi level, averaged over about 0.1 eV, is 0.66 per eV per atom."], "on_the_method": {"caveats": ["Its layers, chains or molecules are all but unbound in this functional, so its volume probably depends on where the relaxation stopped."]}}, "run_times": {"this_calculation": ["BLYP single point, 34 runs: from 3 s (6 atoms, 112 k-points, cell with vacuum, light settings) to 20 s (12 atoms, 60 k-points, spin-polarised, cell with vacuum, light settings) on 4 vCPUs, summing to 4.8 min.", "BLYP single point, 2 runs (24 atoms, spin-polarised, cell with vacuum, light settings): 6 s (32 k-points) and 8 s (36 k-points) on 16 vCPUs (AMD EPYC).", "BLYP relaxation, 4 runs (6 atoms): from 6 s (96 k-points, spin-polarised, 2 steps) to 2.3 min (378 k-points, 29 steps) on 4 vCPUs, summing to 3.9 min.", "BLYP relaxation, 12 runs: from 5 s (6 atoms, 224 k-points, spin-polarised, cell with vacuum, 2 steps) to 70 s (6 atoms, 224 k-points, spin-polarised, cell with vacuum, 16 steps) on 16 vCPUs, summing to 4.4 min.", "BLYP single point, 2 runs (6 atoms, 112 k-points, spin-polarised, cell with vacuum, light settings): 14 to 19 s each on 4 vCPUs (AMD EPYC).", "BLYP single point with band energies (12 atoms, 252 k-points, bands at 192 k-points, spin-polarised, cell with vacuum): 16 s on 16 vCPUs (AMD EPYC).", "Together these used 1.9 vCPU-hours."]}}